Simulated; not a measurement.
{"formula": "Cu2O3", "space_group": "Fdd2", "property": "second-order optical susceptibility", "method": {"name": "r²SCAN perturbation theory to third order, for the electrons at low frequency with the ions held", "program": "The DFT code, with our own scripts for the figures over directions", "known_error": "The error of these figures isn't known, since our tests against measurement counted no such run."}, "notes": ["The response has local fields but no excitons, and keeps r²SCAN's own gap, which is about 0.5 eV on its k-mesh, though a mesh can miss the band edges.", "Copper's filled 3d levels lie too high in r²SCAN, which often makes the gap far too narrow, so the electrons' response may be several times too large."], "caution": "Some of these results are doubtful; see the notes after them.", "structure": {"cell": {"a": 9.577, "b": 11.875, "c": 3.446}, "sites": [["Cu", "16b", 0.1165, 0.2031, 0], ["O", "8a", 0, 0, 0.0763], ["O", "16b", 0.018, 0.3318, 0.1223]], "relaxed_in": "r²SCAN", "starting_structure": "a calculated one from the Alexandria database"}, "values": {"powder_d_pm_per_V": null, "largest_d_with_pump_and_harmonic_polarised_alike_pm_per_V": null}, "ground_state": {"method": "r²SCAN", "program": "dft", "energy_above_hull_meV_per_atom": 73, "magnetic_order": "none"}, "notes_on_the_results": {"notes": ["This run failed a check, so its figures are only in these notes, as calculated, and aren't given as values. In r²SCAN the least direct gap is only 0.42 eV, under our limit of 0.7 eV, below which a response of third order depends strongly on the gap, and may not be converged.", "d = χ⁽²⁾/2 in pm/V, with x, y and z along a, b and c: d₃₁ = +500, d₃₃ = +439, d₃₂ = +30.8, and symmetry gives the rest.", "Kurtz and Perry's root mean square over orientations, as for a powder, is 413 pm/V. With the pump and its harmonic polarised alike, d reaches 687 pm/V, at θ = 47° from z and φ = 0° from x.", "The electrons' refractive index at low frequency is 4.071 for light polarised along a, 4.073 along b and 3.370 along c. Miller's ratio, the powder's d over the cube of the mean susceptibility of 13.8, is 0.156 pm/V. The run bounds its own numerical error at 3.30 pm/V in an entry of d.", "The remaining notes are on the crystal's structure and ground state.", "In r²SCAN, a gap as narrow as this crystal's is often half the real one, or less."]}, "run_times": {"this_property": ["r²SCAN DFPT Raman tensors and χ⁽²⁾ with their ground state (10 atoms, 7×7×7 k-mesh, 12×12×12 k-mesh for the density and further k-points of its own for the field's response): 4.3 min on 16 vCPUs (Intel Xeon)."]}}